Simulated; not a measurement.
{"formula": "Sb8Se3S9", "space_group": "P-1", "property": "point defect", "of": {"defect": "Se on Sb's site", "site": ["Sb", "2i", 0.3606, 0.168, 0.473]}, "method": {"name": "HSE06 supercell at one k-point, with the atoms held where r²SCAN+rVV10 left them after a search in PBEsol, and corrected for its size", "program": "VASP 6.6.1, with our DFT code for the band gap and the permittivities, and pydefect 0.10.1 for the correction", "known_error": "This sort of defect wasn't checked systematically, but donors' levels deeper than 0.1 eV were 0.3 eV from measured ones on average, and anion vacancies' 0.5 eV."}, "notes": ["Charges from +1 to −1 were calculated, in a supercell of 80 atoms whose images lie 12.2 Å apart. There, at one mean-value k-point, away from Γ, VASP relaxed twelve defect structures with PBEsol, and then, with r²SCAN+rVV10, the best at each charge that the defect held. A relaxation stops, often at its first step in the second functional, once it is predicted to gain under 4 meV more in the first or 8 meV in the second, and that gain is counted. One that runs out of steps may have up to 50 meV left. The size correction (after Kumagai and Oba) uses a static permittivity of 12 to 106 by axis. Of three sites it is on the one that is lowest at a charge of +1, by 0.04 and 0.13 eV in PBEsol. Its other charges were started only there, and on another site its levels may differ. Of the eight sites that Sb has, only three were calculated.", "Only the nearest neighbours are listed, so longer bonds may be left out.", "The remaining notes are on the crystal's structure and ground state.", "The gap in r²SCAN+rVV10 is typically 20 to 30% too narrow, by our tests."], "structure": {"cell": {"a": 7.746, "b": 11.295, "c": 12.222, "alpha": 90.31, "beta": 108.35, "gamma": 90}, "sites": [["Sb", "2i", 0.0511, 0.4671, 0.3536], ["Sb", "2i", 0.113, 0.3342, 0.9701], ["Sb", "2i", 0.1396, 0.8228, 0.5312], ["Sb", "2i", 0.2049, 0.96, 0.1508], ["Sb", "2i", 0.3083, 0.0334, 0.8532], ["Sb", "2i", 0.3606, 0.168, 0.473], ["Sb", "2i", 0.3928, 0.6721, 0.0293], ["Sb", "2i", 0.4448, 0.5336, 0.6462], ["Se", "2i", 0.0186, 0.1958, 0.7832], ["Se", "2i", 0.0961, 0.8691, 0.944], ["Se", "2i", 0.2711, 0.3048, 0.2863], ["S", "2i", 0.0633, 0.0613, 0.3783], ["S", "2i", 0.1461, 0.3757, 0.5458], ["S", "2i", 0.187, 0.5591, 0.1204], ["S", "2i", 0.2284, 0.6893, 0.7044], ["S", "2i", 0.3143, 0.4431, 0.8739], ["S", "2i", 0.3492, 0.6203, 0.4515], ["S", "2i", 0.3983, 0.1231, 0.0468], ["S", "2i", 0.4345, 0.9414, 0.6212], ["S", "2i", 0.4776, 0.8063, 0.2051]], "relaxed_in": "r²SCAN+rVV10", "starting_structure": "an ordered model of a disordered alloy, made by putting other elements into a structure from the Materials Project or the Crystallography Open Database and relaxing it with the learned potential PET-OMat"}, "values": {"host_band_gap_eV": 1.68, "stable_charges": [1, -1], "transition_levels": [{"charges": "+1/-1", "above_valence_band_eV": 0.58, "below_conduction_band_eV": 1.1}]}, "ground_state": {"method": "r²SCAN+rVV10", "program": "our DFT code", "energy_above_hull_meV_per_atom": 4, "magnetic_order": "none"}, "notes_on_the_results": {"notes": ["VASP then ran HSE06 on four of the defect's structures and on the perfect cell, with the atoms held. Those are the states that were stable in r²SCAN or might become so, and the hybrid hasn't tested any other charge. The valence-band top is the perfect cell's highest level, moved by r²SCAN's step from its k-point to the true top, and the gap of 1.7 eV is HSE06's by our DFT code. These values leave out spin–orbit coupling, which narrows the ground state's gap by 0.04 eV.", "As the Fermi level rises through the gap, the defect's charge goes from +1 to −1. (+1/−1) lies 0.58 eV above the valence-band top and 1.10 eV below the conduction-band bottom. It takes more than one electron at once (negative U), and there the charge 0 lies 0.28 eV higher.", "Counting from the valence-band top, the study from r²SCAN+rVV10's energies, in the same gap, has (+1/−1) at 0.54 eV.", "At a charge of +1, it has 2 S at 2.21 Å and 1 Se at 2.42 Å, where Sb had 2 S at 2.54 Å and 1 Se at 2.67 Å, and lies 0.5 Å off the site. At a charge of −1, it has 2 S at 2.24 Å, where Sb had 2 S at 2.54 Å and 1 Se at 2.67 Å (of which 1 Se is now 3.62 Å away and 1 S is now 3.62 Å away), and lies 1.2 Å off the site."]}, "run_times": {"this_property": ["Our DFT code, r²SCAN single point, 2 runs (40 atoms): 12 s (12 k-points) and 31 s (45 k-points) on 16 vCPUs (AMD EPYC).", "Our DFT code, r²SCAN single point with band energies, 6 runs (40 atoms): from 18 s (12 k-points, bands at 15 k-points) to 62 s (12 k-points, bands at 69 k-points) on 16 vCPUs (AMD EPYC), summing to 3.8 min.", "Our DFT code, HSE06 single point with band energies (40 atoms, 6 k-points, bands at 5 k-points): 7.8 min on 32 vCPUs (AMD EPYC).", "Our DFT code, r²SCAN DFPT Γ-point phonons, permittivity and Born charges with their ground state (40 atoms, 24 k-points, further k-points of its own for the field's response): 13 min on 16 vCPUs (AMD EPYC).", "Our DFT code, r²SCAN DFPT Γ-point phonons with their ground state (40 atoms, 90 k-points): 33 min on 16 vCPUs (AMD EPYC).", "pydefect, finite-size charge corrections, 22 runs: 2 to 6 s each on 4 vCPUs, summing to 73 s.", "Its runs, timed or not, include those on the perfect crystal, and the semilocal search for the defect's structures."]}}